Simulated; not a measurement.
{"formula": "Zn2GeSiN4", "space_group": "I-4", "property": "band gap", "method": {"name": "HSE06, without phonons or spin–orbit coupling, but for the values that name the coupling", "program": "dft"}, "notes": ["Coordinates of k are in the reciprocal axes of the conventional cell."], "values": {"band_gap_eV": 4.01, "gap_type": "direct", "valence_top_at": "Γ", "conduction_bottom_at": "Γ", "least_direct_gap_eV": 4.01, "band_gap_with_spin_orbit_eV": 4.0}, "structure": {"cell": {"a": 4.496, "c": 8.515}, "sites": [["Zn", "2a", 0, 0, 0], ["Zn", "2c", 0, 0.5, 0.25], ["Ge", "2b", 0, 0, 0.5], ["Si", "2d", 0, 0.5, 0.75], ["N", "8g", 0.2059, 0.2607, 0.6299]], "relaxed_in": "r²SCAN", "starting_structure": "a calculated one from the Open Quantum Materials Database"}, "ground_state": {"method": "r²SCAN", "program": "dft", "energy_above_hull_meV_per_atom": 9, "band_gap_eV": 3.01, "magnetic_order": "none"}, "notes_on_the_results": {"notes": ["The valence bands are as high at a point near k = (0.59, 0, 0), to within 0.01 eV.", "The gap with spin–orbit coupling is HSE06's, less the 0.01 eV that the coupling takes from the gap in r²SCAN on this structure."], "on_the_method": {"known_error": "In our tests on crystals other than halides to which it gave 4 to 6 eV, HSE06 missed 14 measured band gaps by 0.4 eV on average, nearly always too narrow, and 28 edges of absorption by as much, either way."}}, "run_times": {"this_property": ["HSE06 single point with band energies (8 atoms, 75 k-points, bands at 3 k-points): 24 s on 16 vCPUs (AMD EPYC).", "r²SCAN+SOC single point with band energies (8 atoms, 5×5×5 k-mesh, with a search for the band edges): 47 s on 16 vCPUs (AMD EPYC).", "Together these used 19 vCPU-minutes.", "Of these, the runs added for a study of the band edges with spin–orbit coupling used 13 vCPU-minutes."]}}